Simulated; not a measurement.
{"formula": "Sc8PtAu2", "space_group": "C2/m", "property": "vacancy", "of": {"defect": "Sc vacancy", "site": ["Sc", "4i", 0.0924, 0, 0.4452], "charge": 0}, "method": {"name": "r²SCAN supercell, relaxed in a fixed cell", "program": "dft", "known_error": "In 25 pure metals the vacancy's energy was 0.3 eV from the measured one on average and up to 1.1 eV off; no alloy or metallic compound was checked, and of magnetic compounds only two oxides, whose O vacancies were 0.3 and 0.9 eV too high."}, "notes": ["It is in an antiferromagnetic supercell of 88 atoms that repeats every 11.5 Å.", "An element's sites are numbered in the order in which the structure lists them.", "The values leave out spin–orbit coupling.", "The remaining notes are on the crystal's structure and ground state.", "r²SCAN can give a metal moments that are too large, or that the real one lacks, and can choose the wrong order."], "caution": "Some of these results are doubtful; see the notes after them.", "values": {"formation_energy_with_its_atom_put_in_its_element_eV": 1.52, "the_same_with_no_atom_moved_eV": 2.1, "element_as": "hcp Sc (space group P6_3/mmc, ferromagnetic in r²SCAN, unlike the real metal; the moments lower that metal by about 40 meV per Sc atom)", "change_of_net_moment_muB": 1.9}, "structure": {"cell": {"a": 16.156, "b": 4.784, "c": 6.425, "beta": 108.48}, "sites": [["Sc", "4i", 0.0924, 0, 0.4452], ["Sc", "4i", 0.1639, 0, 0.962], ["Sc", "4i", 0.302, 0, 0.6991], ["Sc", "4i", 0.4746, 0, 0.2211], ["Pt", "2a", 0, 0, 0], ["Au", "4i", 0.3172, 0, 0.2932]], "relaxed_in": "r²SCAN", "starting_structure": "a guess, made by putting other elements into a known structure and scaling its cell"}, "ground_state": {"method": "r²SCAN", "program": "dft", "energy_above_hull_meV_per_atom": 26, "magnetic_order": "antiferromagnetic", "kind_of_order_is_decided_in_this_method": false}, "notes_on_the_results": {"notes": ["Of the sites that DFT relaxed, the cheapest is Sc1.", "Relaxing moves the nearest atoms: 1 Pt by 0.13 Å outwards; 2 Au by 0.11 Å outwards; 7 Sc by between 0.35 Å inwards and 0.10 Å outwards.", "A learned potential (PET-OMat) gave DFT its first guesses, and found no other low minimum by pushing the atoms around this vacancy. From the undistorted crystal, DFT reached the same energy. Also relaxed: Sc3, 0.03 eV higher (its largest move is Sc's 0.25 Å); Sc4, 0.05 eV higher (its largest move is Sc's 0.46 Å); Sc2, 0.17 eV higher (its largest move is Sc's 0.60 Å and its shortest new contact is Pt–Sc at 3.56 Å). Part of that comparison is only on the relaxation's coarser k-points.", "The crystal lies above a mixture that has elemental Sc, so Sc's chemical potential in it may be above the element's, which would raise the energy by as much.", "The remaining notes are on the crystal's structure and ground state.", "The magnetic order is undecided, since the lowest states are too close to rank with confidence."]}, "run_times": {"this_property": ["The learned potential PET-OMat, relaxations of a supercell with a vacancy (87 atoms, 4 defect positions): 74 s on 16 vCPUs (AMD EPYC).", "r²SCAN relaxation in a fixed cell, 8 runs (12 k-points, spin-polarised): from 2.9 min (87 atoms, 4 steps) to 13 min (87 atoms, 6 steps) on 16 vCPUs, summing to 45 min.", "r²SCAN single point, 9 runs (spin-polarised): from 15 s (22 atoms, 48 k-points) to 35 min (87 atoms, 81 k-points) on 16 vCPUs, summing to 83 min.", "Together these used 34 vCPU-hours.", "Its runs, timed or not, include those on the perfect crystal, but not any shared ones behind its element's energy."]}}